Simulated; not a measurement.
{"formula": "Sc2HfZn3", "space_group": "P-3m1", "property": "orbital make-up of the electronic states", "method": {"name": "r²SCAN, with Löwdin's projections of the states", "program": "our DFT code", "known_error": "In our tests on 61 crystals, our DFT code and VASP agreed within 0.05 eV on a centre and 1 point on a share nine times in ten, but another choice of orbitals often changes a share by 10 to 60% of itself, and typically moves a centre by 0.1 eV, or by 0.3 for an early metal's d and 0.7 for a metal's p."}, "notes": ["Our DFT code projects the states on free atoms' orbitals, made orthogonal by Löwdin's method, and our own script averages over energy, so counts and shares are approximate.", "A shell's centre is the mean energy of the middle 80% of its filled states, over all its element's atoms, and its marks are the means around their 10% and 90% points. Its count includes its share of the bonds, so a formally empty shell has one too.", "In our tests against measurement (in arXiv:1505.05245 and arXiv:2007.11150), r²SCAN put the d states of Zn and Cd 1.6 to 3.2 eV too high.", "Energies are from the Fermi level, and states are counted down to −17 eV. A shell may have gaps between its marks, so its centre is a mean and needn't be a level. Weight in a distant band can pull a mark far out, and the centre too.", "Densities of states are of both spins, and are converged to about 5%, except beside narrow peaks and in dips. Those at the Fermi level are averaged over about 0.1 eV, so beside a steep edge they take in its tail.", "The rest of the states lies in shells that aren't named, such as most elements' outer s, or in no orbital, as between the atoms. Most metals' empty p shells aren't projected on, so their neighbours' counts and shares take in part of that weight.", "The d shell of Sc is wide enough to take in part of the neighbours' states, so its weight in the filled states and at the Fermi level can be too high.", "These states are calculated without spin–orbit coupling, which would split Hf 5d."], "caution": "The crystal's structure or ground state is in some doubt; see the notes after the results.", "values": {"filled_shells": {"Sc 3d": {"electrons_per_atom": 2.1, "centre_eV": -1.59, "lower_mark_eV": -4.9, "upper_mark_eV": -0.2}, "Hf 5d": {"electrons_per_atom": 3.7, "centre_eV": -1.77, "lower_mark_eV": -5.0, "upper_mark_eV": -0.2}, "Zn 3d": {"electrons_per_atom": 9.9, "centre_eV": -7.25, "lower_mark_eV": -7.4, "upper_mark_eV": -7.1}}, "states_at_the_fermi_level_per_eV_per_atom": 0.69, "mean_states_per_eV_per_atom_in_ranges_from_the_fermi_level": {"−1.5 to 0 eV": 0.66, "−0.3 to 0 eV": 0.81, "0 to 0.3 eV": 0.62, "0 to 1.5 eV": 0.68}, "shares_at_the_fermi_level_percent": {"Sc 3d": 54, "Hf 5d": 29, "Zn 3d": 2, "the rest": 16}, "states_at_the_fermi_level_per_eV_per_atom_of_its_element": {"Sc 3d": 1.13, "Hf 5d": 1.2, "Zn 3d": 0.022}}, "structure": {"cell": {"a": 4.68, "c": 5.741}, "sites": [["Sc", "2d", "1/3", "2/3", 0.3311], ["Hf", "1a", 0, 0, 0], ["Zn", "1b", 0, 0, 0.5], ["Zn", "2d", "1/3", "2/3", 0.833]], "relaxed_in": "r²SCAN", "starting_structure": "a calculated one from the Alexandria database"}, "ground_state": {"method": "r²SCAN", "program": "our DFT code", "energy_above_hull_meV_per_atom": 27, "magnetic_order": "antiferromagnetic", "kind_of_order_is_decided_in_this_method": false}, "notes_on_the_results": {"notes": ["Within 1.5 eV of the Fermi level the density of states, per eV and atom and averaged over about 0.1 eV, is highest (1.02) at +1.40 eV. Within 1.5 eV of the Fermi level it is lowest (0.26) at +0.65 eV.", "The remaining notes are on the crystal's structure and ground state.", "The magnetic order is undecided, since the lowest states are too close to rank with confidence. Only some starts reach its moments, and DFT often gives such a metal moments that the real one lacks, so this one's may not be real.", "In its magnetic order, a distortion strains the crystal by up to 0.5%, which is averaged out in the structure that is given."]}, "run_times": {"this_property": ["Our DFT code, r²SCAN single point with density of states (12 atoms, 9×9×9 k-mesh, 16×16×16 k-mesh for the density of states, spin-polarised): 3.6 min on 16 vCPUs (AMD EPYC)."]}}